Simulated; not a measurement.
{"material": "amorphous As₂₅Te₅₇Se₁₈", "nominal_atomic_percent": {"As": 25.0, "Se": 18.0, "Te": 57.0}, "how_its_cells_were_made": "A learned potential (a NEP) cooled 6 melts of about 100 atoms (starting temperature 1200 K) at 0.7 K/ps, under 0.3 GPa, and another, PET-MAD, annealed them. VASP, in r²SCAN+rVV10 without spin, then relaxed each glass's atoms and volume at 0 K. The melts were cooled under a load, which was chosen to bring six trial glasses near their measured densities. So fast a quench leaves more disorder than a real glass has, and the composition may really crystallise or unmix.", "cell": "Number 4 of 6. One cell's values scatter about the glass's.", "atoms_in_the_cell": {"As": 26, "Se": 18, "Te": 58}, "structure": {"method": "A learned potential's quench, last relaxed in r²SCAN+rVV10 by our DFT code.", "cubic_cell_side_angstrom": 15.068, "positions_angstrom": {"As": [[14.56, 3.55, 8.42], [2.79, 10.53, 8.08], [3.3, 12.74, 11.96], [0.5, 11.02, 8.91], [14.7, 4.72, 10.64], [7.64, 8.53, 5.74], [7.55, 11.09, 11.1], [4.51, 2.64, 8.76], [5.18, 12.89, 4.79], [7.92, 14.6, 2.32], [9.22, 5.86, 2.18], [8.41, 5.17, 4.41], [3.07, 2.57, 15.03], [10.77, 11.2, 15.01], [8.85, 0.76, 7.44], [5.03, 2.64, 13.33], [2.38, 10.5, 5.62], [10.38, 10.06, 3.6], [1.84, 1.1, 12.36], [6.43, 6.52, 12.76], [2.12, 2.9, 6.24], [7.3, 8.04, 9.22], [12.99, 12.99, 8.22], [6.55, 0.3, 6.66], [5.87, 0.31, 1.02], [4.73, 12.71, 9.85]], "Se": [[6.71, 12.97, 6.67], [0.91, 4.9, 7.02], [4.53, 3.24, 6.41], [4.19, 1.04, 11.73], [0.29, 13.13, 7.68], [6.87, 1.34, 14.18], [10.6, 11.4, 5.65], [9.68, 9.16, 0.44], [9.68, 0.11, 0.94], [4.67, 10.5, 4.86], [5.53, 10.44, 9.84], [7.98, 10.11, 3.95], [6.68, 13.33, 11.25], [6.7, 6.03, 8.22], [3.2, 13.78, 5.81], [9.54, 7.09, 5.47], [2.17, 0.36, 14.63], [5.94, 0.69, 8.96]], "Te": [[9.48, 1.65, 11.15], [1.16, 12.36, 0.46], [2.75, 8.01, 8.89], [1.06, 13.91, 11.32], [11.92, 7.5, 10.39], [13.09, 12.03, 5.78], [14.33, 1.01, 6.02], [11.46, 4.51, 2.07], [1.17, 9.86, 1.77], [12.34, 0.46, 7.82], [13.42, 6.77, 5.1], [12.76, 14.9, 14.06], [9.46, 9.08, 7.84], [2.24, 4.52, 10.88], [5.13, 5.64, 0.32], [8.35, 3.35, 7.47], [14.64, 7.65, 9.51], [6.02, 6.21, 4.06], [13.79, 9.77, 2.95], [2.42, 6.11, 14.92], [12.11, 4.52, 8.13], [6.45, 9.01, 13.78], [8.15, 3.82, 0.89], [7.77, 1.9, 3.74], [2.09, 7.98, 5.0], [14.57, 3.29, 14.99], [2.28, 10.36, 12.03], [6.23, 7.81, 1.66], [8.61, 5.28, 13.61], [3.77, 9.72, 14.26], [2.15, 1.48, 8.54], [8.68, 7.57, 11.37], [4.86, 13.17, 0.02], [13.96, 9.5, 7.46], [14.3, 5.88, 14.03], [4.14, 7.07, 6.7], [2.08, 13.18, 3.47], [9.34, 11.55, 9.11], [13.86, 2.35, 11.67], [13.54, 13.09, 0.94], [15.02, 3.7, 2.68], [13.48, 0.06, 3.44], [4.23, 2.23, 2.29], [10.05, 1.08, 5.12], [9.03, 12.64, 13.64], [2.52, 4.58, 3.17], [11.7, 7.41, 14.63], [12.02, 10.01, 11.55], [2.73, 6.86, 12.26], [1.08, 0.67, 3.04], [10.41, 12.4, 2.34], [13.55, 9.27, 13.78], [8.06, 3.84, 10.15], [13.25, 6.82, 2.32], [11.52, 13.46, 12.11], [7.1, 11.78, 0.7], [11.98, 4.36, 5.34], [11.35, 2.95, 12.68]]}}, "density": {"method": "The volume that VASP's r²SCAN+rVV10 gave after the learned potential's quench.", "known_error": "It was about 4% under the measured density in 32 chalcogenide glasses and films.", "g_per_cm3": 5.23}, "thermal_conductivity": {"method": "Calculated by the harmonic theory of Allen and Feldman, in r²SCAN+rVV10 without spin, by our plane-wave PAW DFT code. That relaxed the cell's atoms again at its volume, to 0.003 eV/Å, and found its force constants by perturbation theory, at 300 eV and Γ. They were interpolated to 4×4×4 wavevectors. The long-ranged forces of the Born charges are left out in this cell, where the filled and empty levels at that k-point, which may be a defect's, lie within 0.5 eV, and the levels there are smeared by 0.05 eV. A mode's diffusivity sums its couplings to the others by the heat flux, and we gave that sum's delta function a Gaussian's standard deviation of 0.28 meV, which is four spacings of the lower half of the modes. The modes have Bose–Einstein statistics, and the structure is frozen at every temperature. Anharmonicity, the long free paths of sound waves, any electrons' heat and a film's interfaces are left out.", "known_error": "It usually reads low, and it failed its check on changes. For about 35 chalcogenide glasses and films at room temperature, it gave a median of about 0.75 of the measured value, and 0.6 to 1.15 for eight in ten. Most bulk selenides read about 0.7, as did Ge₂Sb₂Te₅, the best-measured film, while one laboratory's films and two Te-rich glasses mostly read high. It followed the changes among bulk Ge–Ga–Se glasses, but among like tellurides it did worse than assuming none. Other temperatures are unchecked, and many such glasses soften or crystallise below 600 K.", "at_300_k_w_per_m_k": 0.125, "along_x_y_and_z_at_300_k_w_per_m_k": [0.119, 0.13, 0.125], "by_temperature_w_per_m_k": {"100 K": 0.119, "150 K": 0.122, "200 K": 0.124, "250 K": 0.124, "300 K": 0.125, "400 K": 0.125, "500 K": 0.125, "600 K": 0.125}}, "run_times": ["r²SCAN+rVV10 relaxation, perturbation theory and Allen–Feldman sums in our DFT code (102 atoms): 3,298 s on 16 vCPUs (AMD EPYC)."]}